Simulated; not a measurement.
{"formula": "Zn3BeTe4", "space_group": "P-43m", "property": "point defect", "of": {"defect": "interstitial Zn"}, "method": {"name": "r²SCAN+rVV10 supercell at one k-point, searched from several starting structures in PBEsol, corrected for its size, and set against HSE06's band edges", "program": "VASP 6.6.1, with our DFT code for the band edges and the permittivity, and pydefect 0.10.1 for the correction"}, "notes": ["Charges from +2 to −4 were calculated, in a supercell of 48 atoms whose images lie 10.3 Å apart. There, at one mean-value k-point, away from Γ, VASP relaxed 17 defect structures with PBEsol, and then, with r²SCAN+rVV10, the best at each charge that the defect held. A relaxation stops, often at its first step in the second functional, once it is predicted to gain under 4 meV more in the first or 8 meV in the second, and that gain is counted. One that runs out of steps may have up to 50 meV left. The size correction (after Kumagai and Oba) uses a static permittivity of 9.8.", "The remaining notes are on the crystal's structure and ground state.", "The gap in r²SCAN+rVV10 is typically 20 to 30% too narrow, by our tests.", "With spin–orbit coupling a gap in r²SCAN+rVV10 is usually too narrow, so it needn't be nearer the real one than the gap without."], "caution": "Some of these results are doubtful; see the notes after them.", "values": {"host_band_gap_eV": 2.78, "stable_charges": [2, 1, 0, -2], "further_charges_may_be_stable": true, "transition_levels": [{"charges": "+2/+1", "above_valence_band_eV": 1.06, "below_conduction_band_eV": 1.71}, {"charges": "+1/0", "above_valence_band_eV": 1.34, "below_conduction_band_eV": 1.44}, {"charges": "0/-2", "above_valence_band_eV": 2.52, "below_conduction_band_eV": 0.26}], "formation_energy_with_fermi_level_at_valence_band_top_eV": {"+2": 0.5, "+1": 1.56, "0": 2.9, "-1": 5.46, "-2": 7.93, "-3": 10.96, "-4": 13.97}, "formation_energy_with_fermi_level_in_mid_gap_eV": 2.9, "growth_for_these_energies": {"favours_the_defect": "most", "chemical_potentials_from_elements_at_0_K_eV": {"Zn": -0.15}, "in_equilibrium_with": ["the phases into which the crystal would decompose, in its place", "elemental Be", "solid BeTe from the Materials Project", "solid ZnTe from the Materials Project"]}, "opposite_growth": {"chemical_potentials_from_elements_at_0_K_eV": {"Zn": -1.07}, "in_equilibrium_with": ["the phases into which the crystal would decompose, in its place", "elemental Te", "solid ZnTe from the Materials Project"], "adds_to_formation_energy_eV": 0.92}, "unpaired_electrons": {"+2": 0, "+1": 1, "0": 0, "-2": 0}, "capture_of_a_carrier": {"charge_before": 1, "captures": "electron", "zero_phonon_line_eV": 1.44, "relaxation_energy_eV": 0.22, "mean_phonon_energy_meV": 19, "huang_rhys_factor": 11.5, "classical_barrier_to_nonradiative_capture_eV": 1.66, "emission_peak_if_radiative_eV": 1.22, "emission_width_at_300_K_eV": 0.26}}, "structure": {"cell": {"a": 5.972}, "sites": [["Zn", "3c", 0, 0.5, 0.5], ["Be", "1a", 0, 0, 0], ["Te", "4e", 0.2393, 0.2393, 0.2393]], "relaxed_in": "r²SCAN+rVV10", "starting_structure": "a calculated one, made by putting other elements into a structure from the Materials Project or the Crystallography Open Database and relaxing it with the learned potential PET-OMat"}, "ground_state": {"method": "r²SCAN+rVV10", "program": "our DFT code", "energy_above_hull_meV_per_atom": 12, "magnetic_order": "none"}, "notes_on_the_results": {"notes": ["Aligned by the mean electrostatic potential, HSE06's valence-band top lies 0.26 eV below r²SCAN+rVV10's, and its conduction-band bottom 0.24 eV above r²SCAN+rVV10's, whose gap is 2.28 eV with the supercell's settings. These values leave out spin–orbit coupling, which narrows the ground state's gap by 0.28 eV. Unless it is said below, a deep level stays put while those edges move, so its depth changes by that edge's shift.", "The level (0/−2) takes more than one electron at once, but there the charge −1 lies 0.04 eV higher, so near that a negative U isn't shown.", "At a charge of +2, it has 4 Te at 2.65 Å, 4 Zn at 3.05 to 3.08 Å and 2 Be at 3.06 Å. At a charge of +1, with one unpaired electron and 41% of the atoms' spin on one Zn, it has 4 Te at 2.78 Å and 6 Zn at 3.00 to 3.07 Å. At a charge of 0, it has 4 Te at 2.90 Å and 6 Zn at 2.91 to 3.00 Å. At a charge of −2, it has 5 Zn at 2.49 to 2.71 Å and 2 Te at 2.89 Å, and 4 Zn atoms have moved 0.6 to 0.7 Å towards it.", "At a charge of −4 it or the atoms near it can rearrange, but the best such structure that was found misses being stable by 0.48 eV where it comes nearest: it has 3 Zn at 2.56 to 2.87 Å, 1 Be at 2.77 Å and 2 Te at 3.06 Å, and 2 Zn atoms have moved 1.5 to 1.6 Å off their sites.", "These energies put the crystal 12 meV per atom above its competing phases of other formulas, which is within the functional's error, so it is taken as level with them, which narrows the chemical potentials' range or fixes them. From its element at 0 K, whatever else that would form, it costs 0.15 eV less.", "At a charge of +1 the defect can capture an electron from the conduction-band bottom, which frees 1.44 eV. The atoms then move, by 3.8 amu^½ Å in mass-weighted distance, and give 0.22 eV to phonons, so the emission peaks at 1.22 eV. Of that relaxation, 0.05 eV is the correction for the cell's size, mostly for the ions' polarisation beyond it. The motion and its forces are only those within the cell. By the forces that set off that motion, the phonons' mean energy is 19 meV, and so the Huang–Rhys factor is 11. That makes the band 0.16 eV wide at half its height in the cold, and 0.26 eV at 300 K. The two states' parabolas cross 1.7 eV up, which is the classical barrier to capture without light. Any error in HSE06's gap passes into these energies. Stiff modes rule the phonons' mean energy, so the Huang–Rhys factor is a lower bound. In our tests in GaN, this method's emission peaks were 0.15 to 0.9 eV too low.", "That near the conduction-band bottom, and at so high a charge, (0/−2) may not lie in the gap at all, given the error of the correction for the cell's size.", "The size correction reaches 2.1 eV, so the energy at a charge of −4 is less sure. Each charge's spin was chosen at a k-point that splits degenerate levels, and in PBEsol unless another came close there, so a higher one may be the true one. Only its likeliest places were calculated, so a lower one may have been missed. Only the nearest neighbours are listed, so longer bonds may be left out. HSE06 often makes so wide a gap too narrow, by a few tenths of an eV or, in the widest, by over 2 eV, so levels may lie further from one edge or both than is given, and one just inside the true gap may be missed. The edges' error also passes into the formation energies of charged states, and of those with a shallow or localised carrier."], "on_the_method": {"known_error": "This sort of defect wasn't checked systematically, but donors' levels deeper than 0.1 eV were 0.4 eV from measured ones on average, and anion vacancies' 0.6 eV; formation energies were 0.5 eV off for Schottky and Frenkel pairs, nearly all in halides, and a like calculation of neutral oxygen vacancies was 0.8 eV off."}}, "run_times": {"this_property": ["Our DFT code, r²SCAN single point, 2 runs (8 atoms): 6 s (54 k-points) and 8 s (256 k-points) on 4 vCPUs (AMD EPYC).", "Our DFT code, r²SCAN single point with band energies, 2 runs (8 atoms, 54 k-points): 5 s (bands at 4 k-points) and 8 s (bands at 19 k-points) on 4 vCPUs (AMD EPYC).", "Our DFT code, HSE06 single point (8 atoms, 54 k-points): 18 s on 16 vCPUs (AMD EPYC).", "Our DFT code, r²SCAN single point with band energies (8 atoms, 5×5×5 k-mesh, bands at 4 k-points): 9 s on 4 vCPUs (AMD EPYC).", "Our DFT code, r²SCAN DFPT Γ-point phonons, permittivity and Born charges with their ground state (8 atoms, 5×5×5 k-mesh, further k-points of its own for the field's response): 93 s on 4 vCPUs (Intel Xeon Platinum 8124M).", "pydefect, finite-size charge corrections, 22 runs: 2 to 3 s each on 4 vCPUs, summing to 50 s.", "Its runs, timed or not, include those on the perfect crystal, and any on an element, but not those behind its hull of competing phases."]}}